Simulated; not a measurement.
{"formula": "Ti3MoPd2", "space_group": "Cmmm", "property": "Bader charges", "method": {"name": "r²SCAN, with Bader's analysis of the density", "program": "our DFT code", "known_error": "In our tests on over 100 crystals, our DFT code's and VASP's mean charges of an element differed by 0.01 e in the median, and by about 0.3 e at most, in perchlorates, where our DFT code's match a calculation with all the electrons."}, "notes": ["Sites are numbered by element in the order of the structure's list, and are given only where an element's atoms differ by 0.05 e or more.", "A Bader charge is not an oxidation state: in a salt it's usually smaller, and in an alloy it also counts how the atoms share the space.", "Our own script averages the atoms' charges, and gives any maximum of the density on a bond between two like atoms of a non-metal or metalloid to those atoms.", "Electrons between the atoms, as in an electride, count as an atom's unless the density has a maximum there."], "structure": {"cell": {"a": 4.466, "b": 13.38, "c": 6.242}, "sites": [["Ti", "4k", 0, 0, 0.2461], ["Ti", "8n", 0, 0.3299, 0.2425], ["Mo", "4i", 0, 0.1638, 0], ["Pd", "2b", 0.5, 0, 0], ["Pd", "2c", 0.5, 0, 0.5], ["Pd", "4j", 0, 0.1648, 0.5]], "relaxed_in": "r²SCAN", "starting_structure": "a calculated one from the Alexandria database"}, "values": {"mean_charges_e": {"Ti": 1.32, "Mo": -1.08, "Pd": -1.43}, "charges_of_unlike_sites_e": {"Pd1": -1.54, "Pd2": -1.33, "Pd3": -1.43}, "mean_basin_volumes_Å3": {"Ti": 10.3, "Mo": 20.5, "Pd": 20.9}}, "ground_state": {"method": "r²SCAN", "program": "our DFT code", "energy_above_hull_meV_per_atom": 9, "magnetic_order": "none"}, "run_times": {"this_property": ["Our DFT code, r²SCAN single point with Bader charges (12 atoms, 480 k-points): 58 s on 4 vCPUs (AMD EPYC)."]}}